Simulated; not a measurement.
{"formula": "Cu2NiF6", "space_group": "C2/m", "property": "dielectric response", "method": {"name": "r²SCAN+U (U = 2.4 eV on Ni) finite displacements for the vibrations and the Born charges, by forces and Berry phases, and HSE06 perturbation theory for the electronic permittivity, at 0 K, in its magnetic order", "program": "dft", "known_error": "In our tests of this method on magnetic insulators in which HSE06 gave a value, most of them with a U, the electronic permittivity was typically 5% from the measured one (12 crystals, whose mean errors reached 10%), and the static one typically 7% (15, many measured at room temperature, whose mean errors reached 21%)."}, "notes": ["Perturbation theory here doesn't take r²SCAN with spin, so the electronic permittivity is HSE06's, on the same structure.", "The indices and the reflectance, at normal incidence, hold well below the gap and above the vibrations, and the polarisability is by Clausius and Mossotti's relation. A single permittivity is a mean over directions, and the single index and the reflectance follow from the mean electronic permittivity. The principal indices are listed lowest first, and the birefringence is their spread.", "Tensors have x along a and y in the plane of a and b, and a Born tensor is that of the atom at its site's listed position, with a row for each direction of the field. An element's sites are numbered in the structure's order.", "The listed frequencies are harmonic, at Γ and transverse, with each degenerate set given once. Stability away from Γ wasn't calculated.", "The remaining notes are on the crystal's structure and ground state.", "r²SCAN+U can choose the wrong magnetic order, or give one to a crystal that really has none."], "caution": "Some of these results are doubtful; see the notes after them.", "values": {"static_permittivity": 5.68, "electronic_permittivity": 2.52, "ionic_permittivity": 3.17, "refractive_index": 1.59, "principal_refractive_indices": [1.539, 1.588, 1.632], "birefringence": 0.094, "reflectance_below_the_gap": 0.051, "electronic_polarisability_Å3_per_formula_unit": 8.09, "static_permittivity_tensor": [[6.41, 0, -0.56], [0, 5.15, 0], [-0.56, 0, 5.48]], "electronic_permittivity_tensor": [[2.43, 0, 0.08], [0, 2.66, 0], [0.08, 0, 2.46]], "born_charges_e": [{"site": "Cu", "mean": 2.07, "tensor": [[1.95, 0, 0.08], [0, 2.46, 0], [0.19, 0, 1.81]]}, {"site": "Ni", "mean": 2.3, "tensor": [[2.16, 0, 0.05], [0, 2.33, 0], [-0.07, 0, 2.43]]}, {"site": "F1", "mean": -1.09, "tensor": [[-1.04, 0, -0.44], [0, -1.31, 0], [-0.43, 0, -0.92]]}, {"site": "F2", "mean": -1.07, "tensor": [[-1.0, -0.04, 0.17], [0, -1.15, 0.46], [0.14, 0.52, -1.05]]}], "infrared_active_frequencies_cm-1": [172, 181, 209, 229, 230, 232, 314, 333, 371, 414, 464, 489], "permittivity_that_each_adds": [0.7, 0.37, 0.01, 0.44, 0.0, 0.24, 0.21, 0.03, 0.25, 0.32, 0.35, 0.24], "other_optical_frequencies_cm-1": [110, 161, 185, 190, 231, 264, 290, 298, 311, 449, 455, 532], "highest_polar_longitudinal_frequency_cm-1": 591}, "structure": {"cell": {"a": 5.392, "b": 8.397, "c": 4.469, "beta": 94.75}, "sites": [["Cu", "4g", 0, 0.3273, 0], ["Ni", "2c", 0, 0, 0.5], ["F", "4i", 0.3393, 0, 0.7641], ["F", "8j", 0.147, 0.1663, 0.2514]], "relaxed_in": "r²SCAN+U (U = 2.4 eV on Ni)", "starting_structure": "a calculated one from the Alexandria database"}, "ground_state": {"method": "r²SCAN+U", "program": "dft", "energy_above_hull_meV_per_atom": 46, "magnetic_order": "ferrimagnetic"}, "notes_on_the_results": {"notes": ["Of the 3.17 that the ions add to the mean permittivity, 0.70 comes from the vibration at 172 cm⁻¹ (kinetic energy 54% Cu, 24% Ni and 22% F), 0.44 from that at 229 cm⁻¹ (51% Ni, 36% F and 13% Cu) and 0.37 from that at 181 cm⁻¹ (73% F and 26% Ni). The polar vibrations' mean frequency, weighted by what each adds and taken over inverse squares, is 236 cm⁻¹.", "The lowest optical vibration's kinetic energy is 75% Cu and 25% F, and the highest one's 93% F.", "Where the gap without exact exchange is narrow or closed, as it is here, HSE06's electronic permittivity can be far off.", "Whether it has a gap depends on its magnetic state, since it is a metal in at least one other that was tried.", "The structure's symmetry forbids piezoelectricity.", "For comparison, the crystal was relaxed again and calculated wholly in PBEsol, with a U of 7 eV on Cu and 6.2 eV on Ni. Its volume there is 0.1% smaller. Its gap on the k-mesh is then 2.53 eV. That gives a mean electronic permittivity of 2.83 and a static one of 6.26, with the lowest vibration at 108 cm⁻¹. That relaxation, and any run in PBEsol with phonons or Berry phases, count in this record's times, but not in its values.", "The remaining notes are on the crystal's structure and ground state.", "The crystal's relaxation began in space group P-31m with 9 atoms in the primitive cell, and didn't keep that symmetry.", "The crystal has moments on Cu, which has no U, and in our tests on such compounds the gap in r²SCAN+U was typically a third of HSE06's."]}, "run_times": {"this_property": ["r²SCAN+U finite-difference Γ-point phonons with their ground state (9 atoms, 240 k-points, spin-polarised): 4.8 min on 16 vCPUs (Intel Xeon).", "r²SCAN+U single point with Berry-phase polarisation, 16 runs (9 atoms, 576 k-points, spin-polarised): 19 to 99 s each on 16 vCPUs, summing to 12 min.", "HSE06 single point (9 atoms, 80 k-points, spin-polarised): 20 s on 16 vCPUs (Intel Xeon).", "HSE06 DFPT permittivity and Born charges with their ground state (9 atoms, 80 k-points, further k-points of its own for the field's response, spin-polarised): 8.5 min on 16 vCPUs (Intel Xeon).", "PBEsol+U single point, 5 runs (spin-polarised): from 9 s (18 atoms, 45 k-points) to 20 s (18 atoms, 32 k-points, light settings) on 4 vCPUs, summing to 75 s.", "PBEsol+U single point (18 atoms, 180 k-points, spin-polarised): 10 s on 16 vCPUs (AMD EPYC).", "PBEsol+U search for the lowest filling of the orbitals, 2 runs (18 atoms, 18 k-points, spin-polarised, light settings): 17 to 24 s each on 4 vCPUs.", "PBEsol+U relaxation (18 atoms, 45 k-points, spin-polarised, 7 steps): 14 s on 16 vCPUs (Intel Xeon).", "PBEsol+U single point with band energies (9 atoms, 360 k-points, bands at 151 k-points, spin-polarised): 7 s on 16 vCPUs (AMD EPYC).", "PBEsol+U single point with band energies, 2 runs (9 atoms, 360 k-points, spin-polarised): 19 s (bands at 20 k-points) and 24 s (bands at 10 k-points) on 4 vCPUs (AMD EPYC).", "PBEsol+U DFPT Γ-point phonons, permittivity and Born charges with their ground state (9 atoms, 150 k-points, further k-points of its own for the field's response, spin-polarised): 36 s on 16 vCPUs (AMD EPYC).", "Together these used 7.4 vCPU-hours."]}}